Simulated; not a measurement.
{"formula": "C10H10CdCl2N2S2", "space_group": "Fdd2", "property": "relaxed structure and formation energy", "method": {"name": "r²SCAN+rVV10", "program": "dft", "known_error": "On molecular and organic crystals with hydrogen in our tests, none with a Hubbard U, it put 14 formation energies 0.1 eV per atom below their measured enthalpies, and made volumes 5% too small, on average. Its competing phases and elements may have used any of our builds. Put on one zero, their energies agreed within 0.13 meV per atom in nine of ten, but about one magnetic run in fifty ended in another state."}, "notes": ["The hull is built from a list of measured and predicted phases of these elements, in the same method. Most of those were relaxed by a learned potential and then loosely by DFT, which in a few left the potential's cell as it was.", "The formation energy leaves out zero-point energy, which matters with so much hydrogen, and in our tests those of compounds rich in N–H bonds lay 0.06 to 0.19 eV per atom below their measured enthalpies.", "The cohesive energy is relative to free atoms, and not to free molecules.", "An organic compound can lie far above the hull and still keep, since its bonds change only over high barriers.", "The groups are judged by their atoms' distances, and leave out bonds to metals.", "A label such as H1 counts that element's sites, in the structure's order.", "Our list of phases has no other structure of this formula, so none was compared.", "In a crystal of molecules, the gap in r²SCAN+rVV10 was typically 35 to 45% narrower than by G₀W₀ in our tests."], "values": {"formation_energy_eV_per_atom": -0.191, "energy_above_hull_meV_per_atom": 205, "cohesive_energy_eV_per_atom": 4.64, "band_gap_eV": 2.83, "gap_is_direct": false, "least_direct_gap_eV": 2.92, "density_g_per_cm3": 1.96, "volume_Å3_per_atom": 12.7, "magnetic_order": "none", "covalent_groups_of_non_metals_per_formula_unit": {"C5H5NS": 2}, "dimensions_of_bonding": 0, "is_polar": true, "nearest_neighbours_Å": {"N–H": 1.03, "H–C": 1.08, "N–C": 1.35, "C–S": 1.72, "H–Cl": 2.2, "Cd–Cl": 2.5}, "neighbours": {"N": "1 H at 1.03 Å and 2 C at 1.35 and 1.36 Å (C–N–C 124°)", "H1": "1 N at 1.03 Å, facing 1 Cl at 2.20 Å (N–H···Cl 170°)", "H2, H3, H4 and H5": "1 C at 1.08 Å", "Cd": "2 Cl at 2.50 Å and 2 S at 2.52 Å [CdCl₂S₂ tetrahedron, angles 101 to 124°]", "C1": "1 N at 1.36 Å, 1 C at 1.40 Å (N–C–C 117°) and 1 S at 1.72 Å", "C2, C3 and C4": "1 H at 1.08 Å and 2 C at 1.37 to 1.40 Å (C–C–C 118 to 121°)", "C5": "1 H at 1.08 Å, 1 N at 1.35 Å and 1 C at 1.37 Å (N–C–C 120°)", "S": "1 C at 1.72 Å and 1 Cd at 2.52 Å (C–S–Cd 101°)", "Cl": "1 H at 2.20 Å (bonded to another atom) and 1 Cd at 2.50 Å"}, "lowest_mixture_of_other_formulas": [{"formula": "NH4Cl", "space_group": "P-43m", "share_of_atoms": 0.444, "formation_energy_eV_per_atom": -0.706, "structure_is_from": "the Materials Project"}, {"formula": "C", "share_of_atoms": 0.352}, {"formula": "CH4", "space_group": "I-43m", "share_of_atoms": 0.093, "formation_energy_eV_per_atom": -0.258, "structure_is_from": "the Materials Project"}, {"formula": "CdS", "space_group": "P6_3mc", "share_of_atoms": 0.074, "formation_energy_eV_per_atom": -0.786, "structure_is_from": "the Materials Project"}, {"formula": "S", "share_of_atoms": 0.037}], "energy_above_that_mixture_meV_per_atom": 205}, "structure": {"cell": {"a": 12.744, "b": 27.318, "c": 7.881}, "sites": [["N", "16b", 0.0509, 0.1433, 0], ["H", "16b", 0.0017, 0.334, 0.5606], ["H", "16b", -0.0195, 0.4019, 0.0184], ["H", "16b", -0.0012, 0.3105, 0.0405], ["H", "16b", 0.1051, 0.0247, 0.9499], ["H", "16b", 0.1305, 0.2037, 0.9104], ["Cd", "8a", 0, 0, 0.2745], ["C", "16b", 0.0374, 0.0941, 0.0164], ["C", "16b", 0.0452, 0.3853, 0.0863], ["C", "16b", 0.0553, 0.3345, 0.1], ["C", "16b", 0.1126, 0.0641, 0.9391], ["C", "16b", 0.1307, 0.164, 0.914], ["S", "16b", 0.0719, 0.4257, 0.6239], ["Cl", "16b", 0.0927, 0.2764, 0.6894]], "relaxed_in": "r²SCAN+rVV10", "before_relaxation": {"source": "a measured one from the Crystallography Open Database", "space_group": "Fdd2", "cell": {"a": 12.837, "b": 27.526, "c": 8.14}, "sites": [["N", "16b", 0.0435, 0.1427, 0], ["H", "16b", 0.0021, 0.3395, 0.5487], ["H", "16b", 0.0031, 0.4032, 0.0291], ["H", "16b", 0.0124, 0.3196, 0.0458], ["H", "16b", 0.1063, 0.0329, 0.9377], ["H", "16b", 0.124, 0.1988, 0.9128], ["Cd", "8a", 0, 0, 0.2653], ["C", "16b", 0.0337, 0.0942, 0.0112], ["C", "16b", 0.0563, 0.3883, 0.0881], ["C", "16b", 0.0625, 0.3386, 0.0978], ["C", "16b", 0.1093, 0.0667, 0.9325], ["C", "16b", 0.1209, 0.1651, 0.9163], ["S", "16b", 0.0731, 0.4283, 0.6144], ["Cl", "16b", 0.0976, 0.2756, 0.6786]]}}, "measured": ["Measured at an unlisted temperature: a = 12.837 Å, b = 27.526 Å and c = 8.140 Å (Acta Crystallographica E, 2004; COD 2204693). The relaxed volume is 4.6% smaller. In the measured cell, the relaxed fractional coordinates put every atom but H within 0.18 Å of its measured place, and every H within 0.32 Å. A measured place of H is often rough, above all where it was found with X-rays, which hardly see H and put it too near the atom that it is bonded to."], "notes_on_the_results": {"notes": ["DFT reaches this structure both by itself and after a learned potential has taken the relaxation's first steps. No distortion of lower symmetry was looked for, except any that an order of spins or orbitals brings, so the crystal may be unstable against one.", "The strongest bonds, judged by their lengths, form separate CdC₁₀N₂H₁₀S₂Cl₂ groups, and the shortest contact between those is H–Cl at 2.20 Å. Between atoms other than H it is N–Cl at 3.22 Å.", "The formation energy is relative to N₂ molecules, H₂ molecules, hcp Cd, graphite, orthorhombic S₈ and Cl₂ molecules.", "No moments survive from a start with parallel spins.", "The band gap is indirect, from the zone-boundary point k = (0.5, 0.5, 0.5) to Γ. The least direct gap lies at Γ. Here k is in the reciprocal axes of the conventional cell."]}, "run_times": {"relaxation_and_ground_state": ["The learned potential PET-MAD, first guess at the structure, which DFT may not use (54 atoms): 21 s on 4 vCPUs (Intel Xeon).", "r²SCAN+rVV10 single point, 2 runs (54 atoms, 15 k-points, spin-polarised): 41 to 68 s each on 16 vCPUs (Intel Xeon).", "r²SCAN+rVV10 relaxation, 4 runs (54 atoms): from 14 s (75 k-points, 2 steps) to 41 s (15 k-points, 11 steps) on 16 vCPUs, summing to 93 s.", "r²SCAN+rVV10 single point with band energies, 3 runs (54 atoms, 15 k-points): from 15 s (bands at 15 k-points) to 2.4 min (bands at 36 k-points) on 16 vCPUs (Intel Xeon), summing to 3.1 min.", "Together these used 1.7 vCPU-hours."]}}